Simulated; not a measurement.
{"formula": "LaAg4", "space_group": "I4/mmm", "property": "Bader charges", "method": {"name": "r²SCAN, with Bader's analysis of the density", "program": "our DFT code", "known_error": "In our tests on over 100 crystals, our DFT code's and VASP's mean charges of an element differed by 0.01 e in the median, and by about 0.3 e at most, in perchlorates, where our DFT code's match a calculation with all the electrons."}, "notes": ["A Bader charge is not an oxidation state: in a salt it's usually smaller, and in an alloy it also counts how the atoms share the space.", "Our own script averages the atoms' charges, and gives any maximum of the density on a bond between two like atoms of a non-metal or metalloid to those atoms.", "Electrons between the atoms, as in an electride, count as an atom's unless the density has a maximum there."], "structure": {"cell": {"a": 6.637, "c": 4.965}, "sites": [["La", "2a", 0, 0, 0], ["Ag", "8j", 0.1995, 0.5, 0]], "relaxed_in": "r²SCAN", "starting_structure": "a calculated one from the Open Quantum Materials Database"}, "values": {"mean_charges_e": {"La": 1.57, "Ag": -0.39}, "mean_basin_volumes_Å3": {"La": 22.5, "Ag": 21.7}}, "ground_state": {"method": "r²SCAN", "program": "our DFT code", "energy_above_hull_meV_per_atom": 48, "magnetic_order": "none"}, "notes_on_the_results": {"notes": ["The remaining notes are on the crystal's structure and ground state.", "The crystal's relaxation began in space group I4/m with 5 atoms in the primitive cell, and ended within 0.03 Å of the higher symmetry of space group I4/mmm."]}, "run_times": {"this_property": ["Our DFT code, r²SCAN single point with Bader charges (5 atoms, 864 k-points): 16 s on 4 vCPUs (AMD EPYC)."]}}